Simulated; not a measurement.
{"material": "amorphous SiO₂/largely crystalline HfO₂ with an oxide layer of 75% Sr and 25% Eu", "family": "dipole layers between amorphous silica and largely crystalline hafnia", "design": {"dopant": "Eu", "codopant": "Sr", "share": 75}, "added_cations_1e14_per_cm2": {"Eu": 1.81, "Sr": 5.44}, "method": "Learned potentials made this structure. NEP89 quenched the two films, and PET-MAD relaxed them, and then, with every mass set to 25 u, melted the middle of the stack at 5000 K, held it at 3200 K for 4.5 ps, cooled it to 1400 K in 9 ps and then to 100 K, and relaxed it. r²SCAN in VASP at 420 eV (PAW, Γ point, dipole correction) then relaxed it for up to 12 steps, towards 0.12 eV/Å. Atoms tagged 0 stayed where the potentials put them, and those tagged 2 moved as one body. A threshold shift is the vacuum step of a blank, which is the same stack with a layer of HfO₂, less this stack's. The learned potential is poor for open 4f shells, so it melted Y in place of Eu, and only the DFT relaxation tells the two apart. There Eu is trivalent, with its 4f electrons held in the core, so their levels are left out of the gap. Our DFT code has no PAW file of Eu, Gd or Yb with 4f in the core, so VASP calculated these cells. The undoped ones are our DFT code's.", "check_against_measurements": "This method missed its check: for six elements, differences between mean shifts were 0.32 V off, where 0.25 was allowed and predicting no change gives 0.44. That supports a large change's direction, and not its size. The other quantities are unchecked. No measured shift was compared for Eu. Measured with Sr alone, in other stacks: the most negative of five caps of unknown dose (Kirsch et al., Applied Physics Letters, 2008), whose shifts were 0.25 to 0.6 V in size (Sivasubramani et al., VLSI Symposium 2007).", "limits": "There is no silicon channel, gate metal or fixed charge, and the layer was put at the interface by hand. The potentials have no explicit long-range electrostatics. PET-MAD's energies favour large dipoles more than r²SCAN's do, so it probably exaggerates differences between layers. The slab's free faces can set its gap. The melt's height is fixed by an assumed volume for each oxide, which the added thickness mostly repeats.", "note": "This is one small glass. Its step scatters from glass to glass by 0.6 to 1.2 V, depending on the layer, so only the mean of many is a prediction. A state's shares are of its weight inside VASP's PAW spheres, and another division would give other shares.", "zero_of_the_shifts": "The blank only adds HfO₂ to HfO₂, which should shift nothing, yet its vacuum step lies 0.26 ± 0.05 V from that of the stack with no layer, for an unknown cause. So the zero of these shifts is unsure by about that much, and those from the blank were mostly more negative than the measured ones.", "threshold_shift_of_all_cells_V": {"mean": -1.008, "standard_error": 0.083, "cells": 128, "mean_from_the_stack_with_no_layer": -0.743}, "r2SCAN": {"vacuum_step_hafnia_less_silica_eV": -1.376, "slab_gap_eV": 3.53, "highest_filled_state_shares": {"O": 0.97, "Si": 0.01, "Hf": 0.0, "Sr": 0.01, "Eu": 0.0}, "lowest_empty_state_shares": {"O": 0.14, "Si": 0.0, "Hf": 0.84, "Sr": 0.0, "Eu": 0.02}, "threshold_shift_V": -0.246, "largest_force_left_eV_per_angstrom": 0.092, "dopants": {"Eu": {"effective_coordination_number": 6.18, "oxygen_bond_angstrom": 2.364, "share_of_its_oxygens_on_Si": 0.07, "share_of_its_oxygens_on_Hf": 0.93}, "Sr": {"effective_coordination_number": 4.26, "oxygen_bond_angstrom": 2.473, "share_of_its_oxygens_on_Si": 0.53, "share_of_its_oxygens_on_Hf": 0.53}}, "Si_O_Si_bridges": 44, "oxygens_on_one_Si": 8, "O_O_bonds": 0}, "structure_from_the_learned_potentials": {"cell_angstrom": [10.5, 10.5, 29.0], "elements": "O Si O Si O O O Si Si Si Si O O O O O O O Si O O O O O O O O Si Si O O O Si Si Si Si O O O O O Si O Si Si O O Si O O O Si Si Si O O Si O O O O O O O O O O Si Si O O Si O O O O Hf O Hf O Hf O O O O O O O Hf O O O O Hf O Hf Hf Hf Hf Hf O O O O O O O O Hf Hf O O O O O O O O Hf Hf O O Hf O Hf O O Hf O Hf O Hf O O Hf O Hf O Hf Hf O Hf O O Sr Eu Eu O O Sr O Sr Sr O O Sr O Sr O O O", "tags": "11100011011101111000110011011101001011001111000111100000000100000100000112211211111112122112122122112222121111211122211212222222211211212212112211111111111111111", "positions_angstrom": [[7.75, 2.166, 12.817], [3.552, 2.384, 12.164], [6.915, 2.18, 10.228], [8.991, 2.382, 6.394], [5.299, 9.043, 7.293], [9.316, 6.219, 5.308], [2.695, 1.861, 13.444], [10.422, 8.188, 14.486], [4.609, 7.704, 7.876], [2.33, 5.258, 12.389], [6.608, 2.54, 11.791], [1.348, 0.28, 10.239], [9.418, 9.768, 7.655], [10.031, 0.134, 11.84], [7.158, 5.528, 9.916], [2.931, 6.547, 11.529], [4.211, 5.214, 9.666], [3.86, 3.095, 8.181], [1.38, 1.75, 6.752], [6.755, 5.609, 5.3], [3.331, 3.994, 12.116], [4.441, 7.744, 9.498], [10.026, 8.776, 5.306], [5.055, 3.831, 6.041], [6.199, 4.1, 11.804], [0.131, 6.768, 15.278], [8.08, 2.36, 7.747], [4.266, 6.551, 10.587], [0.381, 4.269, 10.379], [7.904, 5.937, 12.577], [10.437, 7.407, 7.505], [6.744, 10.067, 15.174], [5.292, 5.45, 5.974], [2.692, 6.386, 6.324], [2.65, 0.937, 9.476], [8.342, 5.941, 8.933], [5.523, 6.607, 11.617], [9.715, 5.186, 9.677], [0.071, 2.704, 6.666], [8.96, 0.892, 5.689], [1.777, 4.199, 9.564], [10.403, 1.042, 10.512], [9.11, 0.865, 9.57], [9.611, 8.983, 11.588], [9.948, 10.167, 6.157], [8.339, 5.241, 7.492], [8.464, 3.611, 5.474], [7.682, 1.423, 9.027], [8.076, 8.81, 11.759], [0.005, 8.256, 12.828], [5.135, 1.924, 12.361], [4.161, 2.634, 6.659], [5.199, 0.071, 7.808], [8.218, 5.172, 5.874], [0.951, 0.298, 6.154], [2.693, 2.35, 5.987], [10.4, 7.28, 5.874], [2.547, 5.174, 7.418], [3.906, 0.121, 8.786], [10.165, 8.626, 10.038], [8.208, 7.57, 8.774], [5.4, 6.366, 7.34], [3.919, 6.022, 5.29], [6.625, 0.3, 8.515], [1.715, 1.569, 8.316], [3.237, 1.862, 10.657], [4.995, 1.237, 6.682], [9.597, 8.398, 8.505], [3.162, 4.442, 8.745], [3.12, 7.67, 7.218], [1.366, 6.71, 5.473], [6.808, 5.552, 11.506], [3.004, 5.827, 19.647], [1.811, 9.752, 23.705], [1.812, 6.254, 23.71], [10.436, 2.671, 15.598], [1.498, 4.613, 19.572], [1.809, 2.752, 23.706], [4.88, 2.843, 18.325], [1.084, 9.214, 15.06], [2.209, 1.316, 19.593], [9.645, 8.322, 17.445], [0.333, 6.238, 20.149], [1.027, 1.197, 17.941], [2.942, 9.858, 19.372], [4.216, 4.504, 21.696], [5.816, 9.829, 20.039], [9.465, 4.51, 21.695], [2.962, 8.003, 23.281], [3.097, 3.183, 19.379], [8.275, 9.241, 19.615], [9.469, 8.002, 21.696], [4.609, 7.932, 18.802], [2.958, 1.003, 23.278], [6.736, 1.005, 21.893], [8.03, 9.64, 16.528], [0.376, 9.752, 22.176], [5.626, 6.254, 22.18], [9.97, 8.117, 19.551], [6.662, 7.998, 19.426], [9.462, 1.009, 21.693], [1.491, 4.504, 21.891], [9.502, 9.756, 23.644], [9.5, 2.757, 23.646], [6.261, 4.511, 18.098], [9.504, 6.254, 23.652], [6.126, 2.841, 20.062], [3.502, 9.37, 16.604], [4.693, 9.973, 18.096], [7.424, 4.606, 19.68], [6.74, 4.506, 21.89], [0.685, 2.736, 20.054], [8.448, 6.427, 18.913], [8.607, 3.088, 18.906], [4.212, 1.004, 21.696], [7.063, 6.254, 23.709], [4.253, 9.755, 23.654], [3.617, 1.249, 18.044], [9.728, 6.268, 17.078], [8.207, 1.005, 23.278], [0.441, 9.746, 20.088], [4.253, 6.252, 23.649], [8.212, 8.003, 23.28], [1.496, 8.004, 21.89], [2.958, 4.502, 23.28], [7.06, 2.756, 23.707], [6.743, 8.003, 21.892], [5.622, 2.755, 22.18], [7.062, 9.753, 23.706], [10.015, 2.445, 17.544], [6.846, 3.67, 14.962], [5.624, 9.753, 22.181], [4.495, 3.612, 16.467], [6.566, 8.783, 17.562], [0.373, 2.754, 22.177], [5.389, 6.524, 15.146], [8.21, 4.505, 23.279], [1.487, 1.003, 21.889], [6.165, 5.012, 16.095], [0.375, 6.255, 22.18], [6.159, 6.19, 20.178], [2.96, 7.762, 19.806], [4.218, 8.01, 21.699], [4.25, 2.754, 23.648], [2.314, 3.628, 15.396], [7.58, 0.965, 19.562], [1.452, 9.57, 17.299], [0.799, 4.897, 11.85], [8.982, 8.815, 14.885], [3.29, 7.53, 15.028], [0.437, 4.602, 17.739], [5.82, 1.634, 14.777], [6.953, 7.99, 13.616], [8.836, 0.788, 17.384], [0.024, 2.673, 10.754], [0.503, 0.84, 13.926], [1.414, 7.76, 18.437], [8.853, 4.169, 13.899], [6.066, 1.144, 17.907], [8.194, 5.635, 16.164], [2.322, 5.542, 13.957]]}, "structure_after_r2SCAN": {"cell_angstrom": [10.5, 10.5, 29.0], "elements": "O Si O Si O O O Si Si Si Si O O O O O O O Si O O O O O O O O Si Si O O O Si Si Si Si O O O O O Si O Si Si O O Si O O O Si Si Si O O Si O O O O O O O O O O Si Si O O Si O O O O Hf O Hf O Hf O O O O O O O Hf O O O O Hf O Hf Hf Hf Hf Hf O O O O O O O O Hf Hf O O O O O O O O Hf Hf O O Hf O Hf O O Hf O Hf O Hf O O Hf O Hf O Hf Hf O Hf O O Sr Eu Eu O O Sr O Sr Sr O O Sr O Sr O O O", "tags": "11100011011101111000110011011101001011001111000111100000000100000100000112211211111112122112122122112222121111211122211212222222211211212212112211111111111111111", "positions_angstrom": [[7.923, 2.224, 12.746], [3.599, 2.483, 12.135], [6.938, 2.196, 10.224], [8.991, 2.382, 6.394], [5.299, 9.043, 7.293], [9.316, 6.219, 5.308], [2.72, 2.008, 13.421], [10.321, 8.372, 14.295], [4.609, 7.704, 7.876], [2.317, 5.315, 12.341], [6.705, 2.587, 11.797], [1.379, 0.3, 10.242], [9.418, 9.768, 7.655], [10.028, 0.132, 11.774], [7.12, 5.572, 9.88], [2.86, 6.603, 11.448], [4.207, 5.236, 9.641], [3.86, 3.095, 8.181], [1.38, 1.75, 6.752], [6.755, 5.609, 5.3], [3.368, 4.096, 12.038], [4.433, 7.775, 9.488], [10.026, 8.776, 5.306], [5.055, 3.831, 6.041], [6.364, 4.163, 11.825], [0.129, 7.006, 15.145], [8.08, 2.36, 7.747], [4.223, 6.574, 10.555], [0.378, 4.262, 10.366], [7.886, 6.195, 12.494], [10.437, 7.407, 7.505], [6.713, 10.386, 14.918], [5.292, 5.45, 5.974], [2.692, 6.386, 6.324], [2.672, 0.96, 9.479], [8.342, 5.941, 8.933], [5.462, 6.622, 11.592], [9.694, 5.168, 9.686], [0.071, 2.704, 6.666], [8.96, 0.892, 5.689], [1.769, 4.199, 9.548], [10.42, 1.045, 10.467], [9.137, 0.888, 9.52], [9.571, 9.015, 11.471], [9.948, 10.167, 6.157], [8.339, 5.241, 7.492], [8.464, 3.611, 5.474], [7.684, 1.424, 9.024], [8.018, 8.95, 11.511], [-0.09, 8.217, 12.667], [5.191, 2.035, 12.343], [4.161, 2.634, 6.659], [5.199, 0.071, 7.808], [8.218, 5.172, 5.874], [0.951, 0.298, 6.154], [2.693, 2.35, 5.987], [10.4, 7.28, 5.874], [2.547, 5.174, 7.418], [3.906, 0.121, 8.786], [10.225, 8.632, 9.984], [8.208, 7.57, 8.774], [5.4, 6.366, 7.34], [3.919, 6.022, 5.29], [6.625, 0.3, 8.515], [1.715, 1.569, 8.316], [3.268, 1.897, 10.651], [4.995, 1.237, 6.682], [9.597, 8.398, 8.505], [3.162, 4.442, 8.745], [3.12, 7.67, 7.218], [1.366, 6.71, 5.473], [6.807, 5.658, 11.474], [2.919, 6.175, 19.318], [1.7, 10.075, 23.386], [1.701, 6.577, 23.391], [10.291, 3.011, 15.41], [1.445, 4.928, 19.309], [1.698, 3.074, 23.387], [4.82, 3.17, 18.095], [0.916, 9.512, 14.771], [2.149, 1.645, 19.318], [9.531, 8.557, 17.184], [0.251, 6.542, 19.842], [1.027, 1.605, 17.638], [2.85, 10.184, 19.078], [4.105, 4.827, 21.377], [5.716, 10.146, 19.748], [9.355, 4.832, 21.376], [2.851, 8.326, 22.962], [3.01, 3.508, 19.108], [8.176, 9.502, 19.314], [9.358, 8.325, 21.377], [4.519, 8.264, 18.501], [2.847, 1.325, 22.959], [6.626, 1.328, 21.574], [7.973, 9.912, 16.253], [0.265, 10.075, 21.857], [5.516, 6.576, 21.861], [9.884, 8.416, 19.249], [6.552, 8.31, 19.134], [9.352, 1.331, 21.374], [1.38, 4.827, 21.572], [9.391, 10.079, 23.325], [9.389, 3.079, 23.327], [6.199, 4.804, 17.83], [9.393, 6.577, 23.333], [6.032, 3.16, 19.792], [3.419, 9.736, 16.313], [4.607, 10.287, 17.807], [7.337, 4.937, 19.41], [6.63, 4.828, 21.571], [0.59, 3.046, 19.757], [8.36, 6.685, 18.645], [8.505, 3.416, 18.633], [4.101, 1.326, 21.377], [6.952, 6.576, 23.39], [4.142, 10.078, 23.335], [3.574, 1.579, 17.808], [9.635, 6.49, 16.854], [8.097, 1.327, 22.959], [0.323, 10.067, 19.779], [4.142, 6.574, 23.33], [8.101, 8.326, 22.961], [1.385, 8.326, 21.571], [2.848, 4.824, 22.961], [6.949, 3.079, 23.388], [6.632, 8.325, 21.573], [5.512, 3.078, 21.861], [6.951, 10.075, 23.387], [9.927, 2.755, 17.338], [6.691, 3.865, 14.726], [5.513, 10.076, 21.862], [4.415, 3.929, 16.266], [6.473, 9.138, 17.292], [0.262, 3.077, 21.858], [5.321, 6.811, 14.94], [8.099, 4.827, 22.96], [1.376, 1.326, 21.57], [6.08, 5.258, 15.83], [0.264, 6.578, 21.861], [6.056, 6.506, 19.878], [2.874, 8.1, 19.508], [4.107, 8.332, 21.38], [4.139, 3.076, 23.329], [2.185, 3.826, 15.407], [7.52, 1.252, 19.292], [1.306, 9.927, 17.012], [0.793, 4.89, 11.837], [8.849, 8.941, 14.662], [3.164, 7.714, 14.89], [0.396, 4.875, 17.492], [5.522, 1.865, 14.833], [6.795, 8.296, 13.373], [8.854, 1.037, 17.116], [0.044, 2.668, 10.76], [0.275, 1.224, 13.733], [1.33, 8.096, 18.18], [8.767, 4.376, 13.78], [5.989, 1.486, 17.575], [8.133, 5.811, 15.93], [2.305, 5.645, 13.895]]}, "run_times": ["melt and quench of 2 cells with the learned potential PET-MAD, 64 runs (161 atoms): 1,931 to 5,747 s each on 4 vCPUs (AMD EPYC, Intel Xeon).", "r²SCAN relaxation in VASP, 128 runs (161 atoms): 1,063 to 5,224 s each on 16 vCPUs (AMD EPYC, Intel Xeon).", "HSE06 single point in VASP, 4 runs (161 atoms): 1,303 to 2,457 s each on 16 vCPUs (AMD EPYC, Intel Xeon)."]}